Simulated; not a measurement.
{"step": "SiCl3* → SiCl2* + Cl*", "face": "Ni(111)", "about": "Part of a network of reactions for the thermal atomic layer deposition of Ni on itself. The slab was cut from the crystal at rev-vdW-DF2's lattice (a = 3.497 Å), and is 6.1 Å thick, with its lowest 50% of atoms held. It's a magnet in rev-vdW-DF2, with up to 0.7 μB on an atom, and the learned potentials that proposed its structures take no spin. In rev-vdW-DF2's tests of this slab with Cl, CO and an adatom, a finer k-mesh than the energies' moved an energy of adsorption by up to 0.01 eV (0.8%), a wider cell (where the site was the same) by 0.007 eV (0.4%), and more held layers by 0.01 eV (0.6%), where the percentages are of those energies' mean size. r²SCAN+rVV10 makes the clean slab a stronger magnet than rev-vdW-DF2 does (0.81 μB an atom against 0.65), and can stand apart on it: counted from CH₄ and H₂, it puts a C atom 0.48 eV higher, against at most 0.13 on the pure metals without spin.", "method": "Plane-wave PAW DFT in our DFT code. rev-vdW-DF2 made the structures and vibrations, from starts that learned potentials proposed, and r²SCAN+rVV10, optB88-vdW and RPBE are single points on those structures. optB88-vdW is close kin to rev-vdW-DF2, so their agreement shows little, and RPBE has no dispersion, so it binds large fragments too weakly. A star marks what is adsorbed. Each fragment is alone in its cell on a clean face, where a film that grows is crowded and rough. Energies are electronic, with no zero-point energy unless they say so. The slab is Ni64, with its lowest 32 atoms held, in a cell of 0.85 nm² by 22.5 Å, with a dipole correction. Its k-mesh is 2×2 shifted for structures and 3×3 shifted for energies, which are extrapolated from a Gaussian smearing of 0.2 eV. Each energy had a search for lower electronic states. rev-vdW-DF2's also tested for a magnet, and the other methods have spin only where it found one. Wavenumbers are with the slab held still, so by the reduced mass the stretch of a bond to one of its atoms is too low, by up to about half where that atom is much the lighter. Reactants and products are each at their lowest found, and apart, from runs that aren't among those timed here. Atoms count as bonded within 1.22 times the sum of their covalent radii plus 0.1 Å, and hollows of different stacking aren't told apart.", "search": "The learned potential PET-MAD began 18 scans and 40 guesses with the bonds half made, and refined the lowest, which it also tried at 24 other places. Another learned potential climbed from 32 copies of the lowest tops. DFT tried 3 of the lowest paths, and a lower one may exist. Moves between sites and conformers are taken to be faster than the step. One calculator jumped between all these structures, which is the likely cause of any warning on its trajectory's energy.", "known_errors": ["Against 15 barriers of small molecules on Ru, Rh, Ir and NiAl, derived from measurements (three are those of functionals that match molecular beams, one of them RPBE), the mean absolute error was 0.41 eV (46% of the mean size) in rev-vdW-DF2, 0.50 (55%) in r²SCAN+rVV10, 0.35 (39%) in optB88-vdW and 0.16 (18%) in RPBE. On average rev-vdW-DF2 put the 7 from the gas 0.56 eV (77%) too low, the 5 splittings on the surface 0.29 eV (31%) too low and the 3 recombinations 0.28 eV (22%) too high. In rev-vdW-DF2, 29 differences between them of over 0.2 eV (0.87 on average) were 58% off, and 86% had the right sign. So rev-vdW-DF2 missed our pass mark (0.2 eV and 25%, with differences under 50% off and 85% right in sign). RPBE met it. Trends between faces are barely tested. No measured case had a halogen, a precursor or a large ligand, or was on Mo or a silicide.", "A random 162 steps were searched again on PET-MAD alone, about three times as hard and from another seed. In rev-vdW-DF2 its top was over 0.1 eV lower (about 14% of a typical barrier) in 24, and that much higher in 11. Only 10 of the lower ones were converged saddles that lead to the products, and those were at most 0.5 eV lower.", "As a test of the program alone, VASP made r²SCAN+rVV10 single points on the same structures for 1099 steps of smaller fragments without spin. Its barriers differed from our DFT code's by a mean 0.004 eV (0.6% of their mean size), and by at most 0.03."], "outcome": "The top is a saddle that was converged on DFT's forces, with a negative curvature along its mode. DFT relaxations from its two sides gave the structures before and after it. Those could stop at 0.05 eV/Å, so either may be a shelf and no true minimum.", "top_above_the_reactants_eV": {"rev-vdW-DF2": 0.02, "r²SCAN+rVV10": 0.01, "optB88-vdW": 0.04, "RPBE": 0.06, "range": "0.05 eV, of values near zero (0.03 eV without RPBE)"}, "reaction_energy_eV": {"rev-vdW-DF2": -0.64, "r²SCAN+rVV10": -0.83, "optB88-vdW": -0.6, "RPBE": -0.61, "range": "0.23 eV, 34% of their mean size (0.23 eV without RPBE)", "signs": "agree"}, "rates": {"about": "By transition-state theory, at kT/h over the highest in free energy of the top and the two sides, with no tunnelling, diffusion or count of equivalent paths. Where two fragments meet, a constant is per site, and is to be multiplied by both coverages. The adsorbate's atoms vibrate harmonically on a rigid slab, with imaginary modes and those under 50 cm⁻¹ raised to that, which understates the entropy of what is loosely bound.", "°C": [200, 300, 400], "forward": {"rev-vdW-DF2_zero_point_change_to_the_top_eV": -0.01, "rev-vdW-DF2_prefactor_over_the_top_at_300_°C_per_s": "1.7e+12", "log10_rate_constant_per_s": {"rev-vdW-DF2": [12.0, 12.1, 12.1], "r²SCAN+rVV10": [12.2, 12.2, 12.2], "optB88-vdW": [11.9, 12.0, 12.0], "RPBE": [11.7, 11.8, 11.9], "range": [0.5, 0.4, 0.3], "range_without_RPBE": [0.3, 0.2, 0.2]}}, "backward": {"rev-vdW-DF2_zero_point_change_to_the_top_eV": -0.02, "rev-vdW-DF2_prefactor_over_the_top_at_300_°C_per_s": "3.6e+12", "log10_rate_constant_per_s": {"rev-vdW-DF2": [5.7, 6.9, 7.8], "r²SCAN+rVV10": [3.7, 5.3, 6.4], "optB88-vdW": [5.9, 7.1, 7.9], "RPBE": [5.6, 6.9, 7.7], "range": [2.2, 1.8, 1.5], "range_without_RPBE": [2.2, 1.8, 1.5]}}}, "in_rev-vdW-DF2": {"apart": {"SiCl3*": "Si to 3 Ni; Cl to 1 Ni (×2)", "Cl*": "Cl to 3 Ni", "SiCl2*": "Cl to 1 Ni; Si to 4 Ni"}, "along_the_path": {"before": {"eV_against_the_top_on_the_structures_mesh": -0.02, "parting_Si2–Cl3_Å": 2.28, "bonded": "Cl to 1 Ni (×2); Si to 3 Ni"}, "top": {"eV_against_the_top_on_the_structures_mesh": 0.0, "parting_Si2–Cl3_Å": 2.41, "bonded": "Cl to 1 Ni (×2); Si to 3 Ni"}, "after": {"eV_against_the_top_on_the_structures_mesh": -0.62, "parting_Si2–Cl3_Å": 4.07, "bonded": "Cl to 1 Ni; Si to 4 Ni; Cl to 3 Ni"}}, "at_the_top": {"bonds_to_the_slab_Å": {"Cl1–Ni(s)": [2.38], "Si2–Ni(s)": [2.25, 2.34, 2.34], "Cl3–Ni(s)": [2.34]}, "own_bonds_Å": {"Cl1–Si2": 2.26, "Si2–Cl3": 2.41, "Si2–Cl4": 2.07}, "bader_charge_e": -0.2, "bader_charges_e": {"Cl1": -0.6, "Si2": 1.63, "Cl3": -0.53, "Cl4": -0.7}, "work_function_eV": {"clean": 5.33, "with_it": 5.43}, "d_band_centre_of_the_bonded_atoms_when_clean_eV": -1.46, "moment_of_the_cell_μB": {"clean": 41.45, "with_it": 40.6}, "largest_move_of_a_slab_atom_Å": 0.14, "wavenumbers_cm-1": "46i 50 57 78 100 110 126 152 206 250 309 535", "structure_Å": "Cl1 0.00 0.00 2.44; Si2 1.77 -1.25 1.80; Cl3 3.39 0.49 2.20; Cl4 2.10 -2.31 3.54; Ni(s) -0.59 0.15 0.14; Ni(s) 0.65 -2.03 0.00; Ni(s) 3.11 -2.02 0.03; Ni(s) 1.88 0.17 -0.06; Ni(s) 4.36 0.16 0.10"}}, "run_times": ["a search for a fragment's poses with the learned potential PET-MAD (68 atoms): 524 s on 16 vCPUs (AMD EPYC).", "a search for a step's saddles with the learned potential PET-MAD (68 atoms): 805 s on 16 vCPUs (AMD EPYC).", "rev-vdW-DF2 search for a saddle and its ends in our DFT code, with the learned potential PET-MAD choosing the steps, 2 runs (68 atoms): 748 to 794 s each on 16 vCPUs (AMD EPYC, Intel Xeon).", "rev-vdW-DF2 relaxation of a slab in our DFT code (64 atoms): 78 s on 16 vCPUs (AMD EPYC).", "rev-vdW-DF2 single point on a slab in our DFT code, with a search for lower electronic states, 3 runs (64 to 68 atoms): 145 to 168 s each on 16 vCPUs (AMD EPYC, Intel Xeon).", "r²SCAN+rVV10 single point on a slab in our DFT code, with a search for lower electronic states, 2 runs (64 to 68 atoms): 477 to 550 s each on 16 vCPUs (AMD EPYC, Intel Xeon).", "optB88-vdW single point on a slab in our DFT code, with a search for lower electronic states, 2 runs (64 to 68 atoms): 158 to 353 s each on 16 vCPUs (AMD EPYC, Intel Xeon).", "RPBE single point on a slab in our DFT code, with a search for lower electronic states, 2 runs (64 to 68 atoms): 266 to 316 s each on 16 vCPUs (Intel Xeon).", "searches for saddles and their ends with a learned potential, and not DFT (68 atoms): 18 s on one shared H100.", "rev-vdW-DF2 force constants of an adsorbate by finite differences in our DFT code (68 atoms): 694 s on 16 vCPUs (Intel Xeon)."]}